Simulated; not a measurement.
{"formula": "Al2TeSe2", "space_group": "I4_1md", "property": "point defect", "of": {"defect": "Mg on Al's site"}, "method": {"name": "r²SCAN+rVV10 supercell at one k-point, searched from several starting structures in PBEsol, corrected for its size, and set against HSE06's band edges", "program": "VASP 6.6.1, with our DFT code for the band edges and the permittivity, and pydefect 0.10.1 for the correction", "known_error": "Twenty-four acceptors' levels were 0.26 eV from measured ones on average, and mostly too deep; formation energies were 0.5 eV off for Schottky and Frenkel pairs, nearly all in halides, and a like calculation of neutral oxygen vacancies was 0.8 eV off."}, "notes": ["Charges from +1 to −1 were calculated, in a supercell of 50 atoms whose images lie 10.7 Å apart. There, at one mean-value k-point, away from Γ, VASP relaxed eight defect structures with PBEsol, and then, with r²SCAN+rVV10, the best at each charge that the defect held. A relaxation stops, often at its first step in the second functional, once it is predicted to gain under 4 meV more in the first or 8 meV in the second, and that gain is counted. One that runs out of steps may have up to 50 meV left. The size correction (after Kumagai and Oba) uses a static permittivity of 6.8 to 8.1 by axis.", "Only the nearest neighbours are listed, so longer bonds may be left out.", "The remaining notes are on the crystal's structure and ground state.", "The gap in r²SCAN+rVV10 is typically 20 to 30% too narrow, by our tests.", "With spin–orbit coupling a gap in r²SCAN+rVV10 is usually too narrow, so it needn't be nearer the real one than the gap without."], "caution": "Some of these results are doubtful; see the notes after them.", "structure": {"cell": {"a": 7.27, "c": 10.669}, "sites": [["Al", "8b", 0, 0.2213, 0], ["Te", "4a", 0, 0, 0.6017], ["Se", "8b", 0, 0.25, 0.2249]], "relaxed_in": "r²SCAN+rVV10", "starting_structure": "a calculated one, made by putting other elements into a structure from the Materials Project or the Crystallography Open Database and relaxing it with the learned potential PET-OMat"}, "values": {"stable_charges": null, "transition_levels": null, "formation_energy_with_fermi_level_at_valence_band_top_eV": null, "formation_energy_with_fermi_level_in_mid_gap_eV": null}, "ground_state": {"method": "r²SCAN+rVV10", "program": "our DFT code", "energy_above_hull_meV_per_atom": 0, "magnetic_order": "none"}, "notes_on_the_results": {"notes": ["The band edges are HSE06's, by our DFT code, 3.3 eV apart. Aligned by the mean electrostatic potential, HSE06's valence-band top lies 0.30 eV below r²SCAN+rVV10's, and its conduction-band bottom 0.10 eV above r²SCAN+rVV10's, whose gap is 2.88 eV with the supercell's settings. These values leave out spin–orbit coupling, which narrows the ground state's gap by 0.12 eV. Unless it is said below, a deep level stays put while those edges move, so its depth changes by that edge's shift.", "The defect's levels aren't settled, since at a charge of +1 the whole cell rearranged. Started from the same rearrangement, the perfect supercell gains nothing that matters in PBEsol, so the rearrangement is the defect's own, and reaches too far for this cell.", "The study goes on without counting those runs of the defect, so none of the numbers below is settled. That leaves no calculated state at a charge of +1, though one there may be stable. It may lie far lower, so any formation energy below may be far too high, and any charge beyond those that were calculated is a guess. As the Fermi level rises through the gap, the defect's charge goes from 0 to −1. (0/−1) lies 0.79 eV above the valence-band top and 2.50 eV below the conduction-band bottom: its hole traps itself on a single Te (one with 1 Al and 1 Mg neighbours). That comes from the closed shell's own orbital, counted from the band edge, which avoids the self-interaction that spreads such a carrier. This level moves with that edge, so HSE06's shift is no part of its depth.", "At a charge of −1, it has 3 Se at 2.55 to 2.60 Å and 1 Te at 2.70 Å, where Al had 3 Se at 2.41 to 2.44 Å and 1 Te at 2.57 Å. At a charge of 0 the defect has the trapped hole. 76% of its orbital is on one Te. The Te's bond to Al, of 2.51 Å, lengthens by 0.10 Å, and its bond to Mg, of 2.70 Å, lengthens by 0.09 Å.", "Formation energy, not settled: 0.29 eV with the Fermi level in mid-gap (1.14 eV at the valence-band top and −1.36 eV at the conduction-band bottom), under the conditions of growth that favour the defect most, with chemical potentials, counted from the elements at 0 K, of −2.15 eV for Mg and −1.30 eV for Al, in equilibrium with solid Al₂Te₅ from the Materials Project, solid MgAl₂Se₄ (structure by analogy) and solid MgAl₂Te₄ (structure by analogy). Where the energy is below zero, the defect would form until it had moved the Fermi level.", "At a charge of 0 the defect can capture an electron from the conduction-band bottom, which frees 2.50 eV. Its luminescence isn't settled, since its levels aren't, so these numbers are only for information. The atoms then move, by 2.7 amu^½ Å in mass-weighted distance, and give 0.24 eV to phonons, so the emission peaks at 2.25 eV. Of that relaxation, 0.08 eV is the correction for the cell's size, mostly for the ions' polarisation beyond it. The motion and its forces are only those within the cell. By the forces that set off that motion, the phonons' mean energy is 39 meV, and so the Huang–Rhys factor is 6.3. That makes the band 0.23 eV wide at half its height in the cold, and 0.29 eV at 300 K. The two states' parabolas cross 5.2 eV up, which is the classical barrier to capture without light. Any error in HSE06's gap passes into these energies.", "At a charge of +1 at least one starting structure didn't settle, or rearranged the whole cell, and is left out.", "These further numbers aren't settled. A state at a charge of +1 isn't counted, since the whole cell rearranged. If it is counted, then by r²SCAN+rVV10's own states, at +1 and −1, without the trapped one, (+1/−1) lies 0.39 eV above the valence-band top."]}, "run_times": {"this_property": ["Our DFT code, r²SCAN single point, 2 runs (10 atoms): 10 s (75 k-points) and 13 s (5×5×5 k-mesh) on 4 vCPUs (AMD EPYC).", "Our DFT code, r²SCAN single point with band energies, 2 runs (10 atoms, 75 k-points): 21 s (bands at 43 k-points) and 21 s (bands at 28 k-points) on 4 vCPUs (AMD EPYC).", "Our DFT code, HSE06 single point with band energies (10 atoms, 75 k-points, bands at 2 k-points): 1.7 min on 16 vCPUs (Intel Xeon).", "Our DFT code, r²SCAN single point with band energies (10 atoms, 75 k-points, bands at 4 k-points): 13 s on 4 vCPUs (Intel Xeon).", "Our DFT code, r²SCAN DFPT Γ-point phonons, permittivity and Born charges with their ground state (10 atoms, 75 k-points, further k-points of its own for the field's response): 65 s on 16 vCPUs (Intel Xeon).", "pydefect, finite-size charge corrections, 16 runs: 1 to 3 s each on 4 vCPUs (AMD EPYC), summing to 32 s.", "Its runs, timed or not, include those on the perfect crystal, and any on an element, but not those behind its hull of competing phases."]}}